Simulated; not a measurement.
{"formula": "Rb2VTe3", "space_group": "P-1", "property": "electric field gradients and quadrupole couplings", "method": {"name": "r²SCAN+rVV10", "program": "dft", "known_error": "In our tests on 74 crystals, none a known magnet or with a U, 83 quadrupole couplings lay typically 10% from the measured ones, but small ones can be far off, and in four salts with nearly degenerate d orbitals Fe's Mössbauer splittings were mostly 1.6 to 3 times too large."}, "notes": ["The gradients are for atoms at rest. Vzz is the tensor's principal value of largest size. A coupling is the size of eQVzz/h, for the isotope's tabulated quadrupole moment Q (Stone, IAEA, INDC(NDS)-0833, 2021). A site's number counts its element's sites in the structure's order.", "Spin–orbit coupling is left out, which can move the gradients at and beside Te. In our tests it moved some heavy elements' by next to nothing, and Bi's in Bi₂Se₃ by over half.", "The gradients are those of the magnetic state, whose order, uneven filling of the orbitals or slight distortion can give a site a gradient or an asymmetry that the structure's symmetry forbids. Where it makes a site's atoms differ, the largest is given. An NQR line leaves out the hyperfine field of that order, which would split it.", "The remaining notes are on the crystal's structure and ground state.", "Without a U, the gap in r²SCAN+rVV10 of a compound with moments on an open d shell can be several times too narrow.", "r²SCAN+rVV10 can choose the wrong magnetic order, or give one to a crystal that really has none."], "caution": "Some of these results are doubtful; see the notes after them.", "values": {"sites": {"Rb1": {"Vzz_1e21_V_per_m2": 1.94, "asymmetry": 0.49, "isotope": "87Rb", "quadrupole_coupling_size_MHz": 6.28, "highest_NQR_line_MHz": 3.26}, "Rb2": {"Vzz_1e21_V_per_m2": -1.71, "asymmetry": 0.63, "isotope": "87Rb", "quadrupole_coupling_size_MHz": 5.51, "highest_NQR_line_MHz": 2.93}, "V": {"Vzz_1e21_V_per_m2": 4.8, "asymmetry": 0.68, "Vzz_axis": "at 34° to its shortest bond (to Te)", "isotope": "51V", "quadrupole_coupling_size_MHz": 6.04, "highest_NQR_line_MHz": 1.23}, "Te1": {"Vzz_1e21_V_per_m2": -5.89, "asymmetry": 0.92}, "Te2": {"Vzz_1e21_V_per_m2": 3.65, "asymmetry": 0.93}, "Te3": {"Vzz_1e21_V_per_m2": 5.67, "asymmetry": 0.92}}}, "structure": {"cell": {"a": 7.53, "b": 7.856, "c": 9.391, "alpha": 72.86, "beta": 70.05, "gamma": 68.83}, "sites": [["Rb", "2i", 0.0886, 0.1843, 0.1403], ["Rb", "2i", 0.368, 0.5352, 0.3135], ["V", "2i", 0.3724, 0.0499, 0.6728], ["Te", "2i", 0.146, 0.3626, 0.721], ["Te", "2i", 0.2789, 0.9257, 0.4891], ["Te", "2i", 0.3893, 0.8174, 0.9179]], "relaxed_in": "r²SCAN+rVV10", "starting_structure": "a calculated one from the Open Quantum Materials Database"}, "ground_state": {"method": "r²SCAN+rVV10", "program": "dft", "energy_above_hull_meV_per_atom": 27, "magnetic_order": "antiferromagnetic"}, "notes_on_the_results": {"notes": ["By Löwdin's projections, V's d orbitals hold 3.81 electrons, and dxy + dx²−y² − (dxz + dyz)/2 − dz² is +0.37, with z along the axis of Vzz. These counts move charge from anions to cations, so they compare only between sites with like neighbours, and to about 0.03 electron. A positive imbalance makes Vzz more positive, but uneven p orbitals, which aren't counted, often outweigh it.", "Where the asymmetry is near 1, Vzz's sign and axis say little.", "The remaining notes are on the crystal's structure and ground state.", "The crystal's relaxation began in space group C2/m with 12 atoms in the primitive cell, and didn't keep that symmetry."]}, "run_times": {"this_property": ["r²SCAN+rVV10 single point with electric field gradients (24 atoms, 48 k-points, spin-polarised): 8.2 min on 16 vCPUs (Intel Xeon).", "r²SCAN+rVV10 single point (24 atoms, 48 k-points, spin-polarised): 6.1 min on 16 vCPUs (Intel Xeon).", "Together these used 3.8 vCPU-hours."]}}